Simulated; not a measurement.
{"material": "amorphous Hf₅₁Zr₂₅Al₁₄Ti₁₀ oxide", "nominal_atomic_percent": {"Al": 4.78, "Hf": 17.41, "O": 65.87, "Ti": 3.41, "Zr": 8.53}, "how_its_cells_were_made": "The learned potential PET-MAD-S 1.6 cooled 6 melts of about 99 atoms (starting temperature 3900 to 4400 K) at 86 to 96 K/ps, with its pressure corrected to DFT's, to 45% of their starting temperature, and then to 300 K in a few ps. VASP, in r²SCAN+rVV10 without spin, then relaxed each glass's atoms and volume at 0 K. Springs kept the hot anions from pairing. So fast a quench leaves more disorder than a real glass has, and the composition may really crystallise or unmix.", "cell": "Number 2 of 6. One cell's values scatter about the glass's.", "atoms_in_the_cell": {"Al": 6, "Hf": 17, "O": 67, "Ti": 3, "Zr": 9}, "structure": {"method": "A learned potential's quench, last relaxed in r²SCAN+rVV10 by our DFT code.", "cubic_cell_side_angstrom": 10.747, "positions_angstrom": {"Al": [[0.78, 6.78, 2.76], [5.3, 7.11, 4.97], [8.03, 8.41, 8.65], [8.47, 0.88, 9.1], [3.75, 0.06, 5.21], [6.67, 10.06, 4.58]], "Hf": [[10.38, 1.71, 1.19], [1.54, 5.82, 8.11], [9.55, 10.38, 6.42], [10.16, 9.96, 3.27], [3.07, 3.06, 6.95], [3.82, 0.44, 9.8], [4.47, 4.27, 10.04], [0.71, 1.56, 8.88], [7.34, 9.94, 0.87], [1.29, 4.88, 4.93], [10.43, 7.01, 10.6], [3.69, 6.39, 2.0], [7.26, 7.55, 2.91], [2.03, 8.27, 5.0], [1.68, 9.4, 0.94], [4.9, 8.98, 7.47], [6.04, 1.4, 6.92]], "O": [[4.09, 1.58, 6.05], [2.48, 3.26, 4.69], [0.72, 4.94, 2.9], [5.17, 0.16, 8.28], [3.52, 8.46, 1.61], [3.22, 0.15, 1.12], [4.09, 7.73, 6.05], [2.76, 1.61, 8.44], [1.48, 2.59, 2.11], [5.84, 5.59, 5.61], [7.55, 2.97, 6.44], [3.18, 4.33, 1.01], [7.9, 0.27, 7.41], [0.98, 8.56, 2.86], [4.85, 6.11, 0.34], [0.98, 3.0, 7.29], [1.49, 7.58, 6.84], [0.26, 6.81, 4.62], [3.48, 9.36, 4.02], [2.51, 6.52, 3.8], [5.61, 0.05, 0.31], [2.69, 9.9, 6.4], [6.74, 8.24, 4.83], [1.25, 7.52, 9.27], [0.23, 9.55, 5.1], [2.96, 4.57, 8.85], [9.79, 1.59, 5.87], [5.26, 7.04, 3.18], [7.01, 1.88, 9.33], [5.42, 2.35, 2.14], [0.97, 2.63, 10.5], [10.66, 8.86, 0.25], [9.79, 3.68, 1.34], [9.5, 2.29, 8.42], [6.13, 9.85, 2.83], [6.6, 1.17, 4.84], [5.08, 3.23, 7.6], [8.48, 10.3, 4.66], [3.76, 0.88, 3.57], [6.43, 8.01, 8.15], [8.56, 7.03, 9.73], [0.38, 5.2, 9.78], [8.62, 9.06, 2.35], [0.09, 5.37, 6.75], [9.92, 6.53, 1.78], [6.76, 7.96, 0.88], [5.38, 10.19, 5.86], [8.49, 6.44, 4.17], [6.06, 5.26, 9.02], [4.51, 2.29, 10.33], [9.92, 0.81, 10.23], [0.64, 0.06, 1.88], [2.63, 5.08, 6.45], [7.38, 5.66, 1.95], [9.61, 1.22, 3.06], [4.54, 4.56, 3.06], [8.44, 5.34, 7.06], [1.67, 6.57, 1.15], [8.04, 9.84, 9.71], [7.67, 3.55, 3.41], [7.86, 1.15, 1.08], [3.58, 9.06, 8.97], [9.96, 4.0, 4.77], [0.2, 10.55, 7.83], [1.77, 10.53, 9.87], [6.41, 3.93, 0.47], [9.1, 8.37, 7.18]], "Ti": [[4.25, 10.06, 2.42], [6.35, 1.93, 0.27], [6.13, 3.97, 2.41]], "Zr": [[9.4, 6.74, 5.95], [9.27, 4.83, 2.92], [6.86, 6.14, 10.72], [9.7, 3.49, 6.89], [6.51, 4.67, 7.11], [1.14, 4.33, 0.84], [8.37, 1.94, 4.48], [3.29, 2.72, 2.87], [1.71, 9.2, 8.14]]}}, "density": {"method": "The volume that VASP's r²SCAN+rVV10 gave after the learned potential's quench.", "known_error": "It was 4% from the measured density (root mean square) in 45 oxide glasses and dense films.", "g_per_cm3": 7.0}, "thermal_conductivity": {"method": "Calculated by the harmonic theory of Allen and Feldman, in r²SCAN+rVV10 without spin, by our plane-wave PAW DFT code. That relaxed the cell's atoms again at its volume, to 0.003 eV/Å, and found its force constants by perturbation theory, at 500 eV and Γ. They were interpolated to 4×4×4 wavevectors, with the long-ranged forces of the Born charges. A mode's diffusivity sums its couplings to the others by the heat flux, and we gave that sum's delta function a Gaussian's standard deviation of 1.2 meV, which is four spacings of the lower half of the modes. The modes have Bose–Einstein statistics, and the structure is frozen at every temperature. Anharmonicity, the long free paths of sound waves, any electrons' heat and a film's interfaces are left out.", "known_error": "It usually reads low, and it failed its check on films. For about 55 bulk oxide glasses at room temperature, it gave a median 0.8 of the measured value, and 0.65 to 1.1 for eight in ten. About a quarter of those were measured as diffusivities, which we multiplied by our own heat capacities. For 19 oxide and nitride films the median was 0.8 too, but that range was 0.5 to 1.6, and it predicted the changes between one laboratory's films no better than assuming none. In–Zn and In–Ga–Zn oxides read 0.45 to 0.75, and no oxide of Hf or Zr could be checked. Other temperatures are nearly unchecked, and the cold values can be much lower still, as Si₃N₄'s was at 100 K.", "at_300_k_w_per_m_k": 0.852, "along_x_y_and_z_at_300_k_w_per_m_k": [0.836, 0.878, 0.842], "by_temperature_w_per_m_k": {"100 K": 0.383, "150 K": 0.552, "200 K": 0.684, "250 K": 0.781, "300 K": 0.852, "400 K": 0.942, "500 K": 0.992, "600 K": 1.02}}, "dielectric_response": {"method": "Perturbation theory in r²SCAN+rVV10 by our DFT code, on a shifted 2×2×2 mesh, with the ions' part from the harmonic modes at Γ. One soft mode can dominate that part in a cell.", "known_error": "These weren't themselves checked against measurements. In 356 oxide cells both constants were a median 2% above those of a method in VASP, whose static constant erred by about 25% against measured oxides. That one was 1.6 to 1.8 times too high for five of nine films with much La or Zr, and only 0.4 to 0.6 of the four highest measured constants, those of Nb₂O₅, SrTa₂O₆, LaLuO₃ and a bismuth borate.", "electronic_dielectric_constant": 4.26, "static_dielectric_constant": 17.7, "mean_born_charges_e": {"Al": 3.03, "Hf": 4.99, "O": -2.41, "Ti": 4.48, "Zr": 5.03}}, "run_times": ["r²SCAN+rVV10 relaxation, perturbation theory with a field and Allen–Feldman sums in our DFT code (102 atoms): 783 s on 16 vCPUs (AMD EPYC)."]}